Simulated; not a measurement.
{"formula": "TiSnO3", "space_group": "R-3", "property": "effective masses", "method": {"name": "r²SCAN+rVV10 without spin–orbit coupling or phonons, as the bare bands' conductivity masses, averaged over each edge's carriers at 300 K", "program": "The DFT code and BoltzTraP2 26.3.1", "known_error": "In our tests against HSE06 with spin–orbit coupling, r²SCAN's mean masses were 8% off for the electrons of 12 semiconductors and 13% off for the holes of nine, which were mostly too light."}, "notes": ["A carrier's mass is the harmonic mean over directions.", "The distance to the next band is the least at one k-point, among the states within 0.1 eV of the edge.", "Coordinates of k are in the reciprocal axes of the conventional cell.", "The remaining notes are on the crystal's structure and ground state.", "The gap in r²SCAN+rVV10 is typically 20 to 30% too narrow, by our tests."], "structure": {"cell": {"a": 5.062, "c": 20.54}, "sites": [["Ti", "6c", 0, 0, 0.1701], ["Sn", "6c", 0, 0, 0.393], ["O", "18f", 0.0012, 0.3555, 0.5519]], "relaxed_in": "r²SCAN+rVV10", "starting_structure": "a calculated one from the Materials Project"}, "values": {"electron_mass_mₑ": 1.9, "electron_masses_by_direction_mₑ": {"in the ab plane": 1.9, "along c": 1.7}, "electron_density_of_states_mass_mₑ": 9.0, "effective_density_of_conduction_states_at_300_K_per_cm3": 6.8e+20, "conduction_bottom_at": "near k = (0.44, 0.05, 0.03)", "distance_to_the_next_conduction_band_eV": 0.07, "hole_mass_mₑ": 0.46, "hole_masses_by_direction_mₑ": {"in the ab plane": 0.39, "along c": 0.66}, "hole_density_of_states_mass_mₑ": 0.46, "effective_density_of_valence_states_at_300_K_per_cm3": 7.7e+18, "valence_top_at": "Γ", "distance_to_the_next_valence_band_eV": 2.44}, "ground_state": {"method": "r²SCAN+rVV10", "program": "dft", "energy_above_hull_meV_per_atom": 27, "magnetic_order": "none"}, "run_times": {"this_property": ["r²SCAN+rVV10 single point with band energies, 3 runs (10 atoms, 81 k-points): from 10 s (bands at 56 k-points) to 15 s (bands at 52 k-points) on 4 vCPUs, summing to 37 s.", "r²SCAN+rVV10 single point with band energies, 4 runs (10 atoms, 81 k-points): from 6 s (bands at 268 k-points) to 16 s (bands at 320 k-points) on 16 vCPUs, summing to 46 s.", "BoltzTraP2, band interpolation and Boltzmann transport (10 atoms, 4 bands, 619 irreducible k-points): 24 s on 4 vCPUs (AMD EPYC).", "Together these used 16 vCPU-minutes."]}}